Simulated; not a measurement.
{"formula": "Nb3MnIr4", "space_group": "Pmma", "property": "magnetic ground state among collinear orders", "method": {"name": "r²SCAN", "program": "dft", "known_error": "On metals of V to Ni other than oxides and halides in our tests, it told rightly whether a magnet has a net moment or is an antiferromagnet in 82 of 96, made strong magnets' net moments 14% too large on average, and gave moments to 13 of 22 that have no magnetic order. Its competing phases and elements may have used any of our builds. Put on one zero, their energies agreed within 0.13 meV per atom in nine of ten, but about one magnetic run in fifty ended in another state."}, "notes": ["The moments are spins alone, and a site's is that within a sphere whose radius is about 0.4 of its atom's shortest bond.", "A label such as Nb1 counts that element's sites, in the structure's order.", "The values with spin–orbit coupling rest on a further run, with no atom moved and the spins started along c. All the others leave it out.", "Plain r²SCAN's moments in the antiferromagnetic metals that we tested were about right where the measured ones are large, but 1 to 2 μB too high where those are about 2 μB or less. Plain r²SCAN also gives moments, small or large, to many metals that have no magnetic order."], "caution": "Some of these results are doubtful; see the notes after them.", "structure": {"cell": {"a": 9.056, "b": 5.692, "c": 4.785}, "sites": [["Nb", "2a", 0, 0, 0], ["Nb", "2e", 0.25, 0, 0.3778], ["Nb", "2f", 0.25, 0.5, 0.3545], ["Mn", "2b", 0, 0.5, 0], ["Ir", "4h", 0, 0.2545, 0.5], ["Ir", "4k", 0.25, 0.2581, 0.8654]], "relaxed_in": "r²SCAN", "starting_structure": "a calculated one from the Alexandria database"}, "values": {"magnetic_order": "antiferromagnetic", "kind_of_order_is_decided_in_this_method": true, "net_moment_μB_per_formula_unit": 0.0, "site_moments_μB": {"Nb1": [0.1, -0.1], "Nb2": [0.03, -0.03], "Nb3": [0.04, -0.04], "Mn": [3.65, -3.65]}, "with_spin_orbit": {"sizes_of_spin_moments_μB": {"Mn": 3.63}}, "without_it_on_the_same_k_points": {"sizes_of_spin_moments_μB": {"Mn": 3.65}}, "list_of_orders": [{"order": "the ground state's order (spins opposed in none of the Mn–Mn pairs at 4.52 Å, all at 4.79 Å and none at 5.70 Å)", "energy_meV_per_magnetic_atom": -70}, {"order": "spins opposed in all of the Mn–Mn pairs at 4.52 Å, all at 4.79 Å and none at 5.70 Å", "energy_meV_per_magnetic_atom": -62}, {"order": "spins opposed in half of the Mn–Mn pairs at 4.52 Å, all at 4.79 Å and none at 5.70 Å", "energy_meV_per_magnetic_atom": -50}, {"order": "spins opposed in all of the Mn–Mn pairs at 4.52 Å, none at 4.79 Å and all at 5.70 Å", "energy_meV_per_magnetic_atom": -49}, {"order": "parallel spins", "energy_meV_per_magnetic_atom": 0}]}, "ground_state": {"method": "r²SCAN", "program": "dft", "energy_above_hull_meV_per_atom": 30}, "notes_on_the_results": {"notes": ["By their coarse meshes of k-points, the list's energies can be several meV off.", "Spins are parallel out to 4.53 Å, and opposed in all of the Mn–Mn pairs at 4.78 Å and in none at 5.69 Å. The spins form alternating (001) layers, 4.8 Å apart.", "This is the lowest state found from 12 collinear starts. The list's distances and energies, per Mn, are from rougher runs with fewer k-points, on the structure relaxed from parallel spins. With the two compared states relaxed and with the full k-points, this state lies 76 meV per Mn below parallel spins. The list leaves out further states, from −46 up."]}}